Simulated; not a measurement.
{"formula": "Sc2AlN", "space_group": "P6_3/mmc", "property": "electric field gradients and quadrupole couplings", "method": {"name": "r²SCAN", "program": "dft", "known_error": "In our tests on 74 crystals, 83 quadrupole couplings of various elements lay typically 10% from the measured ones, and within 25% four times in five, though small ones can be far off."}, "notes": ["The gradients are for atoms at rest. Vzz is the tensor's principal value of largest size. A coupling is the size of eQVzz/h, for the isotope's tabulated quadrupole moment Q (Stone, IAEA, INDC(NDS)-0833, 2021)."], "caution": "Some of these results are doubtful; see the notes after them.", "structure": {"cell": {"a": 3.206, "c": 14.488}, "sites": [["Sc", "4f", "1/3", "2/3", 0.5848], ["Al", "2c", "1/3", "2/3", 0.25], ["N", "2a", 0, 0, 0]], "relaxed_in": "r²SCAN", "starting_structure": "a calculated one from the Alexandria database"}, "values": {"sites": {"Sc": {"Vzz_1e21_V_per_m2": 0.65, "asymmetry": 0.0, "isotope": "45Sc", "quadrupole_coupling_size_MHz": 3.47, "highest_NQR_line_MHz": 0.743}, "Al": {"Vzz_1e21_V_per_m2": -5.48, "asymmetry": 0.0, "Vzz_axis": "along c", "isotope": "27Al", "quadrupole_coupling_size_MHz": 19.4, "highest_NQR_line_MHz": 5.83}, "N": {"Vzz_1e21_V_per_m2": 0.44, "asymmetry": 0.0, "isotope": "14N", "quadrupole_coupling_size_MHz": 0.219, "highest_NQR_line_MHz": 0.164}}}, "ground_state": {"method": "r²SCAN", "program": "dft", "energy_above_hull_meV_per_atom": 118, "magnetic_order": "none"}, "notes_on_the_results": {"notes": ["By Löwdin's projections, Al's p orbital along the axis of Vzz holds 1.14 electrons, and the two across it 0.66 each on average. These counts move charge from anions to cations, so they compare only between sites with like neighbours, and to about 0.03 electron. In our tests such counts followed large changes of a gradient, but not always those of about 10%.", "At Sc and N, a coarser mesh of k-points may change the gradient by up to a quarter, or by 0.04 × 10²¹ V/m² where it is small."]}, "run_times": {"this_property": ["r²SCAN single point with electric field gradients (8 atoms, 3,750 k-points): 7 s on 16 vCPUs (AMD EPYC).", "r²SCAN single point with electric field gradients (8 atoms, 2,000 k-points): 12 s on 4 vCPUs (AMD EPYC).", "r²SCAN single point (8 atoms, 900 k-points): 12 s on 4 vCPUs (AMD EPYC).", "Together these used 3.5 vCPU-minutes."]}}